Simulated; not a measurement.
{"formula": "Na3DyBr6", "space_group": "R3", "property": "relaxed structure and formation energy", "method": {"name": "r²SCAN+rVV10", "program": "our DFT code"}, "notes": ["A learned potential took the relaxation's first steps, and DFT finished it. No distortion of lower symmetry was looked for, except any that an order of spins or orbitals brings, so the crystal may be unstable against one.", "The hull is built from a list of measured and predicted phases of these elements, in the same method. Most of those were relaxed by a learned potential and then loosely by DFT, which in a few left the potential's cell as it was.", "A label such as Na1 counts that element's sites, in the structure's order.", "Dy is calculated as trivalent, with its 4f electrons held in the core, so their moment and levels are left out. Its PAW file is pslibrary's, regenerated with an added f projector that was set by agreement with VASP.", "Holding 4f in the core leaves false steps in formation energy from one lanthanide to the next. The energy above the hull mostly cancels these steps. A frozen 4f shell overstates the lanthanides' contraction. In our r²SCAN tests against measured cells, insulators' volumes were typically 2% too large with Pr or Nd and 1 to 2% too small with Dy to Tm, against 0.5% too large with Y, La or Lu.", "The gap in r²SCAN+rVV10 is usually too narrow, but the 4f levels that are left out, above all Pr's and Tb's, can really lie inside a wide gap, and make the real one narrower still."], "caution": "Some of these results are doubtful; see the notes after them.", "values": {"formation_energy_eV_per_atom": -1.927, "energy_above_hull_meV_per_atom": 6, "band_gap_eV": 5.01, "gap_is_direct": false, "least_direct_gap_eV": 5.11, "density_g_per_cm3": 3.95, "volume_Å3_per_atom": 29.89, "magnetic_order_without_4f_moments": "none", "dimensions_of_bonding": 3, "is_polar": true, "nearest_neighbours_Å": {"Dy–Br": 2.78, "Na–Br": 2.88}, "neighbours": {"Na1": "6 Br (3 at 2.88 and 3 at 2.99 Å) [NaBr₆ octahedron, angles 83 to 100°]", "Na2": "6 Br (3 at 2.88 and 3 at 3.01 Å) [NaBr₆ octahedron, angles 83 to 98°]", "Na3": "6 Br (3 at 2.90 and 3 at 3.02 Å) [NaBr₆ octahedron, angles 78 to 103°]", "Dy": "6 Br (3 at 2.78 and 3 at 2.81 Å) [DyBr₆ octahedron, angles 86 to 94°]", "Br1": "1 Dy at 2.78 Å and 3 Na (1 at 2.90, 1 at 2.99 and 1 at 3.01 Å)", "Br2": "1 Dy at 2.81 Å and 3 Na (2 at 2.88 and 1 at 3.02 Å)"}, "shortest_distances_of_other_pairs_Å": {"Na–Dy": 3.81, "Na–Na": 3.82}, "lowest_mixture_of_other_formulas": [{"formula": "NaBr", "space_group": "Fm-3m", "share_of_atoms": 0.6, "formation_energy_eV_per_atom": -1.8, "structure_is_from": "the Materials Project"}, {"formula": "DyBr3", "space_group": "Cmcm", "share_of_atoms": 0.4, "formation_energy_eV_per_atom": -2.133, "structure_is_by_analogy": true}], "energy_above_that_mixture_meV_per_atom": 6}, "structure": {"cell": {"a": 7.254, "c": 19.678}, "sites": [["Na", "3a", 0, 0, 0], ["Na", "3a", 0, 0, 0.1941], ["Na", "3a", 0, 0, 0.4932], ["Dy", "3a", 0, 0, 0.687], ["Br", "9b", -0.0032, 0.3585, 0.4296], ["Br", "9b", 0.0314, 0.6694, 0.2652]], "relaxed_in": "r²SCAN+rVV10", "before_relaxation": {"source": "a guess, made by putting other elements into another crystal's structure, and relaxing or resizing it with learned potentials", "space_group": "R3", "cell": {"a": 7.328, "c": 19.943}, "sites": [["Na", "3a", 0, 0, 0], ["Na", "3a", 0, 0, 0.1973], ["Na", "3a", 0, 0, 0.4933], ["Dy", "3a", 0, 0, 0.6882], ["Br", "9b", 0.0002, 0.3634, 0.4291], ["Br", "9b", 0.0372, 0.67, 0.2672]]}}, "notes_on_the_results": {"notes": ["Through its 6 Br, Na1 shares a face with 1 Na, edges with 3 Dy, and corners with 9 Na (Na–Br–Na 121 to 133°). Through its 6 Br, Na2 shares a face with 1 Na, edges with 3 Na, and corners with 3 Na (Na–Br–Na 121°) and 6 Dy. Through its 6 Br, Na3 shares a face with 1 Dy, edges with 3 Na, and corners with 6 Na (Na–Br–Na 126 to 133°) and 3 Dy. Through its 6 Br, Dy shares a face with 1 Na, edges with 3 Na, and corners with 9 Na.", "The formation energy is relative to bcc Na, hcp Dy (taken without spin, though weak 5d moments would lower that metal by about 20 meV per atom in r²SCAN with 4f frozen) and solid Br₂.", "Learned potentials relaxed some other structures of this formula and put them higher, and DFT didn't calculate them, so one may still be lower. The nearest is in space group P2_1/c, and is estimated to lie about 5 meV per atom higher.", "The relaxed crystal is itself among the listed phases, one built by analogy with a form of Na₃GdBr₆.", "No moments survive from a start with parallel spins.", "The band gap is indirect, from Γ to the zone-boundary point k = (0, 0.5, 1). The least direct gap lies at the zone-boundary point k = (0, 0.5, 1). Here k is in the reciprocal axes of the conventional cell."], "on_the_method": {"known_error": "On compounds with a large volume per atom in our tests, it missed measured formation enthalpies by 0.06 eV per atom and volumes by 1.7% on average. Its competing phases and elements may have used any of our builds. Put on one zero, their energies agreed within 0.13 meV per atom in nine of ten, but about one magnetic run in fifty ended in another state."}}, "run_times": {"relaxation_and_ground_state": ["The learned potential PET-OMat, first guess at the structure, which DFT may not use (10 atoms): 10 s on 4 vCPUs (AMD EPYC).", "Our DFT code, r²SCAN+rVV10 single point, 2 runs (10 atoms): 17 s (3×3×3 k-mesh, spin-polarised) and 22 s (5×5×5 k-mesh) on 4 vCPUs (Intel Xeon).", "Our DFT code, r²SCAN+rVV10 relaxation (10 atoms, 3×3×3 k-mesh, 6 steps): 20 s on 4 vCPUs (Intel Xeon).", "Our DFT code, r²SCAN+rVV10 single point with band energies (10 atoms, 50 k-points, bands at 41 k-points): 10 s on 16 vCPUs (Intel Xeon).", "Our DFT code, r²SCAN+rVV10 single point with band energies (10 atoms, 50 k-points, bands at 10 k-points): 14 s on 4 vCPUs (Intel Xeon).", "Together these used 8.2 vCPU-minutes."]}}